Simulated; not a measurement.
{"formula": "RbLiBrCl", "space_group": "Cmcm", "property": "electric field gradients and quadrupole couplings", "method": {"name": "r²SCAN+rVV10", "program": "dft", "known_error": "In our tests on 74 crystals, 83 quadrupole couplings of various elements lay typically 10% from the measured ones, and within 25% four times in five, though small ones can be far off."}, "notes": ["The gradients are for atoms at rest. Vzz is the tensor's principal value of largest size. A coupling is the size of eQVzz/h, for the isotope's tabulated quadrupole moment Q (Stone, IAEA, INDC(NDS)-0833, 2021).", "The remaining notes are on the crystal's structure and ground state.", "The gap of a halide in r²SCAN+rVV10 is typically 25 to 35% too narrow, by our tests."], "values": {"sites": {"Rb": {"Vzz_1e21_V_per_m2": -0.29, "asymmetry": 0.09, "isotope": "87Rb", "quadrupole_coupling_size_MHz": 0.948, "highest_NQR_line_MHz": 0.475}, "Li": {"Vzz_1e21_V_per_m2": -0.007, "asymmetry": 0.32, "isotope": "7Li", "quadrupole_coupling_size_MHz": 0.007, "highest_NQR_line_MHz": 0.0036}, "Br": {"Vzz_1e21_V_per_m2": 5.66, "asymmetry": 0.51, "isotope": "79Br", "quadrupole_coupling_size_MHz": 42.2, "highest_NQR_line_MHz": 22.0}, "Cl": {"Vzz_1e21_V_per_m2": 2.99, "asymmetry": 0.09, "Vzz_axis": "at 14° to its shortest bond (to Li)", "isotope": "35Cl", "quadrupole_coupling_size_MHz": 5.91, "highest_NQR_line_MHz": 2.96}}}, "structure": {"cell": {"a": 4.321, "b": 14.536, "c": 7.139}, "sites": [["Rb", "4c", 0, 0.3779, 0.25], ["Li", "4c", 0, 0.1022, 0.25], ["Br", "4c", 0, 0.6936, 0.25], ["Cl", "4a", 0, 0, 0]], "relaxed_in": "r²SCAN+rVV10", "starting_structure": "a calculated one, made by putting other elements into a structure from the Materials Project or the Crystallography Open Database and relaxing it with the learned potential PET-OMat"}, "ground_state": {"method": "r²SCAN+rVV10", "program": "dft", "energy_above_hull_meV_per_atom": 3, "magnetic_order": "none"}, "notes_on_the_results": {"notes": ["Among the atoms of Cl, Vzz lies along 2 different directions.", "By Löwdin's projections, Cl's p orbital along the axis of Vzz holds 1.91 electrons, and the two across it 1.95 each on average. These counts move charge from anions to cations, so they compare only between sites with like neighbours, and to about 0.03 electron. In our tests an imbalance of under 0.2 electron followed the gradient poorly."]}, "run_times": {"this_property": ["r²SCAN+rVV10 single point with electric field gradients (8 atoms, 162 k-points): 17 s on 4 vCPUs (Intel Xeon).", "r²SCAN+rVV10 single point (8 atoms, 162 k-points): 12 s on 4 vCPUs (Intel Xeon).", "Together these used 1.9 vCPU-minutes."]}}